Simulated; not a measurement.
{"formula": "Tl3Cu3Ta2S8", "space_group": "C2", "property": "dielectric response", "method": {"name": "r²SCAN perturbation theory for the field, and r²SCAN+rVV10 finite displacements for the vibrations, at 0 K", "program": "dft", "known_error": "In our tests against measurements, in r²SCAN, electronic permittivities over 5, in transition metals' compounds, were typically 16% too high (12 crystals), and static ones under 20 in those compounds were 13% off (10, mostly measured at room temperature)."}, "notes": ["Our six compounds of Cu had electronic permittivities 15 to 38% too high.", "The indices and the reflectance, at normal incidence, hold well below the gap and above the vibrations, and the polarisability is by Clausius and Mossotti's relation. A single permittivity is a mean over directions, and the single index and the reflectance follow from the mean electronic permittivity. The principal indices are listed lowest first, and the birefringence is their spread.", "Tensors have x along a and y in the plane of a and b, and a Born tensor is that of the atom at its site's listed position, with a row for each direction of the field. An element's sites are numbered in the structure's order.", "The listed frequencies are harmonic, at Γ and transverse, with each degenerate set given once. Stability away from Γ wasn't calculated.", "The static permittivity is for a cell that keeps its shape, so it leaves out any part from a piezoelectric strain.", "The values leave out spin–orbit coupling.", "The remaining notes are on the crystal's structure and ground state.", "r²SCAN+rVV10 puts Cu's and Ag's filled d levels too high, so such a compound's gap is typically 0.6 to 1.1 eV too narrow, and can close.", "With spin–orbit coupling a gap in r²SCAN+rVV10 is usually too narrow, so it needn't be nearer the real one than the gap without."], "structure": {"cell": {"a": 19.234, "b": 5.514, "c": 7.237, "beta": 96.31}, "sites": [["Tl", "2a", 0, 0, 0], ["Tl", "4c", 0.1785, 0.5091, 0.2071], ["Cu", "2b", 0, 0.747, 0.5], ["Cu", "4c", 0.1263, 0.2452, 0.6808], ["Ta", "4c", 0.1317, 0.7449, 0.6911], ["S", "4c", 0.0383, 0.5094, 0.7564], ["S", "4c", 0.0945, 0.9798, 0.436], ["S", "4c", 0.1663, 1.0016, 0.9319], ["S", "4c", 0.2191, 0.4918, 0.6293]], "relaxed_in": "r²SCAN+rVV10", "starting_structure": "a calculated one from the Materials Project"}, "values": {"static_permittivity": 16.3, "electronic_permittivity": 6.42, "ionic_permittivity": 9.91, "refractive_index": 2.53, "principal_refractive_indices": [2.476, 2.486, 2.633], "birefringence": 0.157, "reflectance_below_the_gap": 0.188, "electronic_polarisability_Å3_per_formula_unit": 58.6, "static_permittivity_tensor": [[16.0, 0, -1.9], [0, 18.4, 0], [-1.9, 0, 14.6]], "electronic_permittivity_tensor": [[6.18, 0, 0], [0, 6.93, 0], [0, 0, 6.13]], "born_charges_e": [{"site": "Tl1", "mean": 2.19, "tensor": [[2.47, 0, -0.6], [0, 1.83, 0], [-0.78, 0, 2.27]]}, {"site": "Tl2", "mean": 2.11, "tensor": [[1.85, -0.17, -0.18], [-0.2, 1.89, 0.14], [-0.02, 0, 2.6]]}, {"site": "Cu1", "mean": 0.2, "tensor": [[-0.05, 0, -0.24], [0, 0.47, 0], [-0.27, 0, 0.18]]}, {"site": "Cu2", "mean": 0.25, "tensor": [[0.47, -0.04, 0.08], [-0.09, -0.17, 0.04], [0.05, 0, 0.43]]}, {"site": "Ta", "mean": 2.39, "tensor": [[2.22, -0.14, 0.28], [-0.19, 3.27, 0.28], [0.1, 0.4, 1.7]]}, {"site": "S1", "mean": -1.32, "tensor": [[-1.76, -0.46, 0.49], [-0.64, -1.43, 0.42], [0.36, 0.19, -0.76]]}, {"site": "S2", "mean": -1.23, "tensor": [[-0.65, 0.2, -0.46], [-0.01, -1.22, 0.82], [-0.25, 0.52, -1.82]]}, {"site": "S3", "mean": -1.77, "tensor": [[-1.41, -0.17, -0.27], [-0.35, -1.8, -1.0], [-0.07, -0.54, -2.1]]}, {"site": "S4", "mean": -1.63, "tensor": [[-1.92, 0.7, 0.48], [1.15, -1.69, -0.29], [0.35, -0.31, -1.28]]}], "infrared_active_frequencies_cm-1": [23, 28, 28, 30, 32, 36, 42, 44, 52, 54, 62, 70, 80, 83, 92, 94, 99, 106, 126, 130, 162, 168, 171, 186, 186, 193, 198, 199, 201, 225, 232, 241, 241, 252, 258, 271, 280, 401, 403, 406, 412, 418, 419, 433, 438], "permittivity_that_each_adds": [0.05, 0.91, 1.4, 0.06, 1.31, 0.7, 1.53, 1.28, 0.92, 0.04, 0.0, 0.68, 0.0, 0.04, 0.02, 0.0, 0.0, 0.0, 0.2, 0.0, 0.06, 0.0, 0.0, 0.0, 0.01, 0.02, 0.03, 0.0, 0.0, 0.02, 0.01, 0.03, 0.01, 0.06, 0.0, 0.01, 0.0, 0.07, 0.07, 0.13, 0.07, 0.05, 0.05, 0.03, 0.01], "other_optical_frequencies_cm-1": [], "highest_polar_longitudinal_frequency_cm-1": 440}, "ground_state": {"method": "r²SCAN+rVV10", "program": "dft", "energy_above_hull_meV_per_atom": 0, "magnetic_order": "none"}, "notes_on_the_results": {"notes": ["Of the 9.91 that the ions add to the mean permittivity, 1.53 comes from the vibration at 42 cm⁻¹ (kinetic energy 74% Tl), 1.40 from that at 28 cm⁻¹ (83% Tl) and 1.31 from that at 32 cm⁻¹ (80% Tl and 10% Ta). The lowest vibration that adds 0.1 or more is at 28 cm⁻¹ (83% Tl), and adds 0.91. The polar vibrations' mean frequency, weighted by what each adds and taken over inverse squares, is 38 cm⁻¹.", "The lowest optical vibration's kinetic energy is 95% Tl, and the highest one's 92% S."]}, "run_times": {"this_property": ["r²SCAN+rVV10 finite-difference Γ-point phonons with their ground state (16 atoms, 48 k-points): 3.0 min on 16 vCPUs (AMD EPYC).", "r²SCAN DFPT permittivity and Born charges with their ground state (16 atoms, 48 k-points, further k-points of its own for the field's response): 37 s on 16 vCPUs (AMD EPYC).", "Together these used 58 vCPU-minutes."]}}